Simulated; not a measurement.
{"formula": "HfIrSb", "space_group": "F-43m", "property": "band gap", "method": {"name": "HSE06, without phonons or spin–orbit coupling, but for the values that name the coupling", "program": "dft", "known_error": "In our tests on nine compounds of Pd, Pt or Ir without moments, none an oxide, fluoride or chloride, HSE06 missed the measured gap by 0.3 eV on average, either way."}, "notes": ["In our tests on eight semiconductors of Ru or Ir, HSE06's gaps were 0.3 eV wider than measured on average, and r²SCAN's were the nearer in six.", "The change that spin–orbit coupling makes to the gap is from HSE06 made self-consistent with it."], "values": {"band_gap_eV": 1.66, "gap_type": "direct", "valence_top_at": "Γ", "conduction_bottom_at": "Γ", "least_direct_gap_eV": 1.66, "band_gap_with_spin_orbit_eV": 1.51, "least_direct_gap_with_spin_orbit_eV": 1.51}, "structure": {"cell": {"a": 6.299}, "sites": [["Hf", "4a", 0, 0, 0], ["Ir", "4c", 0.25, 0.25, 0.25], ["Sb", "4b", 0.5, 0.5, 0.5]], "relaxed_in": "r²SCAN", "starting_structure": "a calculated one from the Open Quantum Materials Database"}, "ground_state": {"method": "r²SCAN", "program": "dft", "energy_above_hull_meV_per_atom": 0, "band_gap_eV": 1.32, "band_gap_with_spin_orbit_eV": 1.17, "magnetic_order": "none"}, "run_times": {"this_property": ["HSE06 single point with band energies, 2 runs (3 atoms): 11 s (4×4×4 k-mesh, bands at 1 k-point) and 16 s (6×6×6 k-mesh, bands at 3 k-points) on 16 vCPUs (AMD EPYC).", "HSE06+SOC single point with band energies (3 atoms, 4×4×4 k-mesh, bands at 1 k-point): 46 s on 16 vCPUs (AMD EPYC).", "Together these used 19 vCPU-minutes."]}}